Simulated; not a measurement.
{"formula": "Ba4Nb2TeO12", "space_group": "R3m", "property": "point defect", "of": {"defect": "Ti on Nb's site", "site": ["Nb", "3a", 0, 0, 0.2854]}, "method": {"name": "DD-RSH-CAM supercell at one k-point, with the atoms held where r²SCAN left them after a search in PBEsol, and corrected for its size", "program": "Our DFT code for the hybrid's energies, with VASP 6.6.1 for the search and the defect's orbitals, our DFT code for the band gap and the permittivities, and pydefect 0.10.1 for the correction", "known_error": "Four deep acceptors' levels were 0.4 to 1.2 eV deeper than measured. Those checks against measurement, and any on this hybrid's levels in the notes, took its energies from VASP, and weren't repeated with our DFT code's, which are used here."}, "notes": ["Where Ti has a partly filled d or f shell, its levels are less sure, since its structures and spins come from semilocal functionals, and a hybrid too can misplace such a shell.", "This Ti has no valence electron left to give once the defect's charge is −1, so at +1 the further holes are on the host's atoms. Only the nearest neighbours are listed, so longer bonds may be left out.", "The remaining notes are on the crystal's structure and ground state.", "In a wide-gap oxide of Ti, V, Nb, Ta, Mo or W, the gap in r²SCAN is typically 0 to 15% below the measured edge of absorption, by our tests."], "caution": "Some of these results are doubtful; see the notes after them.", "structure": {"cell": {"a": 5.793, "c": 28.393}, "sites": [["Ba", "3a", 0, 0, 0], ["Ba", "3a", 0, 0, 0.1478], ["Ba", "3a", 0, 0, 0.4228], ["Ba", "3a", 0, 0, 0.576], ["Nb", "3a", 0, 0, 0.2854], ["Nb", "3a", 0, 0, 0.8642], ["Te", "3a", 0, 0, 0.7063], ["O", "9b", 0.161, 0.839, 0.7402], ["O", "9b", 0.1695, 0.8305, 0.5023], ["O", "9b", 0.1711, 0.8289, 0.9172], ["O", "9b", 0.1721, 0.8279, 0.3299]], "relaxed_in": "r²SCAN", "starting_structure": "a guess, made by putting other elements into another crystal's structure, and relaxing or resizing it with learned potentials"}, "values": {"host_band_gap_eV": 5.66, "stable_charges": [1, -1], "further_charges_may_be_stable": true, "transition_levels": [{"charges": "+1/-1", "above_valence_band_eV": 1.75, "below_conduction_band_eV": 3.91}]}, "ground_state": {"method": "r²SCAN", "program": "our DFT code", "energy_above_hull_meV_per_atom": 1, "magnetic_order": "none"}, "notes_on_the_results": {"notes": ["Charges from +1 to −1 were calculated, in a supercell of 57 atoms whose images lie 10.0 Å apart. There, at one mean-value k-point, away from Γ, VASP relaxed ten defect structures with PBEsol, and then, with r²SCAN, the best at each charge that the defect held. A relaxation stops, often at its first step in the second functional, once it is predicted to gain under 4 meV more in the first or 8 meV in the second, and that gain is counted. One that runs out of steps may have up to 50 meV left. The size correction (after Kumagai and Oba) uses a static permittivity of 17 to 35 by axis. Of two sites it is on the one that is lowest at a charge of −1, by 0.36 eV in PBEsol. Its other charges were started only there, and on another site its levels may differ.", "VASP then ran DD-RSH-CAM on three of the defect's structures and on the perfect cell, with the atoms held. Those are the states that were stable in r²SCAN or might become so, with any other spin that lay lowest in PBEsol but that neither of the two could hold, and the hybrid hasn't tested any other charge. The valence-band top is the perfect cell's highest level, moved by r²SCAN's step from its k-point to the true top, and the gap of 5.7 eV is DD-RSH-CAM's by our DFT code. These values leave out spin–orbit coupling, which narrows the ground state's gap by 0.02 eV. DD-RSH-CAM's share of exact exchange falls from 100% at short range to 23% at long range, which is the inverse of the crystal's electronic permittivity, and is half way between at 0.3 Å. Where a band edge is made of d levels whose shell isn't full, DD-RSH-CAM's gap can be far too wide: by 1 to 3 eV in the monoxides from MnO to NiO (Liu et al., 2020, J. Phys.: Condens. Matter 32, 015502). In our tests it is 0.7 eV too wide in TiO₂, whose shell is empty, and in LiCoO₂, whose cobalt has no moment, it is 6.5 eV where HSE06 gives 4.2. Our DFT code then ran each of VASP's DD-RSH-CAM supercells again, with its own PAW files, starting from VASP's spins, and sought no other spin. The hybrid's energies and forces, the potentials for its size corrections and the perfect cell's levels are all our DFT code's. VASP's runs give only the shapes and heights of the defect's orbitals, which decide whether a state counts, and the atoms' shares of the spin.", "As the Fermi level rises through the gap, the defect's charge goes from +1 to −1. (+1/−1) lies 1.75 eV above the valence-band top and 3.91 eV below the conduction-band bottom. It takes more than one electron at once, but there the charge 0 lies 0.10 eV higher, so near that a negative U isn't shown.", "At a charge of −1, it has 6 O at 1.85 to 2.26 Å, where Nb had 6 O at 1.90 to 2.14 Å. At a charge of +1, it has 5 O at 1.82 to 1.99 Å, where Nb had 6 O at 1.90 to 2.14 Å (of which 1 O is now 2.37 Å away), and lies 0.4 Å off the site, and 2 O atoms have moved 0.7 Å off their sites, and two O have formed a bond of 1.52 Å.", "At a charge of 0, DD-RSH-CAM leaves a force of 2.0 eV/Å, net of any in the perfect cell, on an atom of a localised state that misses being stable by 0.10 eV, so that state might gain up to some tenths of an eV by relaxing. With self-interaction taken out, the study in r²SCAN traps a hole 0.91 eV from the valence-band top, at a charge of 0. Methods can differ by half an eV or more on such a carrier, even on one structure."]}, "run_times": {"this_property": ["Our DFT code, r²SCAN DFPT permittivity and Born charges with their ground state (19 atoms, 32 k-points, further k-points of its own for the field's response): 22 s on 16 vCPUs (AMD EPYC).", "Our DFT code, RPA@r²SCAN dielectric matrix at one q-point with its ground state (19 atoms, 4 k-points, 1,147 empty bands, 150 eV screening cutoff): 20 s on 16 vCPUs (AMD EPYC).", "Our DFT code, DD-RSH-CAM single point (19 atoms, 25 k-points): 40 s on 16 vCPUs (AMD EPYC).", "Our DFT code, DD-RSH-CAM's screened stand-in single point with band energies (19 atoms, 25 k-points, bands at 3 k-points): 2.2 min on 16 vCPUs (AMD EPYC).", "Our DFT code, r²SCAN single point (19 atoms, 32 k-points): 12 s on 4 vCPUs (AMD EPYC).", "Our DFT code, HSE06 single point with band energies (19 atoms, 25 k-points, bands at 3 k-points): 44 s on 16 vCPUs (AMD EPYC).", "Our DFT code, r²SCAN single point with band energies (19 atoms, 64 k-points, bands at 4 k-points): 14 s on 4 vCPUs (AMD EPYC).", "Our DFT code, r²SCAN DFPT Γ-point phonons, permittivity and Born charges with their ground state (19 atoms, 32 k-points, further k-points of its own for the field's response): 43 s on 16 vCPUs (AMD EPYC).", "pydefect, finite-size charge corrections, 18 runs: 2 to 7 s each on 4 vCPUs, summing to 42 s.", "Our DFT code, DD-RSH-CAM single point of a supercell, 4 runs (57 atoms, 1 k-point): from 85 s to 21 min (spin-polarised) on 4 vCPUs (Intel Xeon), summing to 35 min.", "Its runs, timed or not, include those on the perfect crystal, and the semilocal search for the defect's structures."]}}